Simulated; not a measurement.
{"formula": "Rb2GdYTe4", "space_group": "P-3m1", "property": "band gap", "method": {"name": "HSE06, without phonons or spin–orbit coupling, but for the values that name the coupling", "program": "dft", "known_error": "In our tests on 150 semiconductors to which it gave 1 to 4 eV, HSE06 missed the measured gap by 0.3 eV on average, and was up to about 1 eV too narrow in ionic ones."}, "notes": ["Whether the gap is direct is judged in the zone of the magnetic cell, which is twice as large as the crystal's primitive cell and folds its bands.", "That is with the moments along c, and is only an estimate, since a magnet's band edges may be other states in the two methods.", "The remaining notes are on the crystal's structure and ground state.", "r²SCAN+rVV10 can choose the wrong magnetic order, or give one to a crystal that really has none."], "values": {"band_gap_eV": 2.01, "gap_type": "direct", "least_direct_gap_eV": 2.01, "band_gap_with_spin_orbit_eV": 1.74}, "structure": {"cell": {"a": 4.499, "c": 16.927}, "sites": [["Rb", "2d", "1/3", "2/3", 0.2508], ["Gd", "1a", 0, 0, 0], ["Y", "1b", 0, 0, 0.5], ["Te", "2d", "1/3", "2/3", 0.6005], ["Te", "2d", "1/3", "2/3", 0.8979]], "relaxed_in": "r²SCAN+rVV10", "starting_structure": "a calculated one from the Open Quantum Materials Database"}, "ground_state": {"method": "r²SCAN+rVV10", "program": "dft", "energy_above_hull_meV_per_atom": 3, "band_gap_eV": 1.66, "band_gap_with_spin_orbit_eV": 1.39, "magnetic_order": "antiferromagnetic"}, "notes_on_the_results": {"notes": ["The gap with spin–orbit coupling is HSE06's, less the 0.27 eV that the coupling takes from the gap in r²SCAN+rVV10 on this structure."]}, "run_times": {"this_property": ["HSE06 single point with band energies (16 atoms, 18 k-points, bands at 8 k-points, spin-polarised): 2.0 min on 32 vCPUs (Intel Xeon).", "PBEsol+U single point (16 atoms, 6 k-points, spin-polarised): 21 s on 4 vCPUs (Intel Xeon).", "HSE06 single point (16 atoms, 18 k-points, spin-polarised): 53 s on 32 vCPUs (Intel Xeon).", "Together these used 93 vCPU-minutes."]}}